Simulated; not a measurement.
{"formula": "Y3GaN", "space_group": "Cmcm", "property": "relaxed structure and formation energy", "method": {"name": "r²SCAN", "program": "dft", "known_error": "On compounds other than oxides and halides in our tests, it missed measured formation enthalpies by 0.06 eV per atom and volumes by 1.6% on average. Its competing phases and elements may have used any of our builds. Put on one zero, their energies agreed within 0.13 meV per atom in nine of ten, but about one magnetic run in fifty ended in another state."}, "notes": ["A learned potential took the relaxation's first steps, and DFT finished it. No distortion of lower symmetry was looked for, except any that an order of spins or orbitals brings, so the crystal may be unstable against one.", "In our tests the cohesive energies of 22 transition metals missed by 0.4 eV per atom on average, and a compound carries its elements' errors in proportion.", "The states at the Fermi level are averaged over about 0.1 eV.", "A label such as Y1 counts that element's sites, in the structure's order.", "The formation energy is relative to hcp Y (ferromagnetic in r²SCAN, unlike the real metal; the moments lower that metal by about 40 meV per Y atom), α-Ga and N₂ molecules."], "caution": "Some of these results are doubtful; see the notes after them.", "values": {"formation_energy_eV_per_atom": -1.086, "energy_above_hull_meV_per_atom": 39, "cohesive_energy_eV_per_atom": 5.08, "band_gap_eV": 0.0, "states_at_fermi_level_per_eV_per_atom": 0.37, "unenhanced_sommerfeld_coefficient_mJ_per_K2_per_mol_of_atoms": 0.87, "density_g_per_cm3": 5.41, "volume_Å3_per_atom": 21.52, "magnetic_order": "antiferromagnetic", "kind_of_order_is_decided_in_this_method": true, "net_moment_μB_per_formula_unit": 0.0, "dimensions_of_bonding": 3, "is_polar": false, "nearest_neighbours_Å": {"Y–N": 2.44, "Y–Ga": 3.01}, "neighbours": {"Y1": "2 N at 2.46 Å (149° apart), 2 Ga at 3.01 Å and 10 Y (4 at 3.43, 4 at 3.50 and 2 at 3.61 Å)", "Y2": "2 N at 2.44 Å (96° apart), 3 Ga (2 at 3.09 and 1 at 3.22 Å) and 7 Y at 3.28 to 3.61 Å", "Ga": "8 Y (2 at 3.01, 4 at 3.09 and 2 at 3.22 Å)", "N": "6 Y (4 at 2.44 and 2 at 2.46 Å) [NY₆ octahedron, angles 84 to 96°]"}, "shortest_distances_of_other_pairs_Å": {"Ga–Ga": 3.61}, "lowest_mixture_of_other_formulas": [{"formula": "Y3Ga2", "space_group": "I4/mcm", "share_of_atoms": 0.5, "formation_energy_eV_per_atom": -0.653, "structure_is_from": "the Materials Project"}, {"formula": "YN", "space_group": "Fm-3m", "share_of_atoms": 0.4, "formation_energy_eV_per_atom": -1.959, "structure_is_from": "the Materials Project"}, {"formula": "Y", "share_of_atoms": 0.1}], "energy_above_that_mixture_meV_per_atom": 24}, "structure": {"cell": {"a": 3.613, "b": 12.556, "c": 9.487}, "sites": [["Y", "4c", 0, 0.0528, 0.25], ["Y", "8f", 0, 0.3752, 0.051], ["Ga", "4c", 0, 0.7441, 0.25], ["N", "4a", 0, 0, 0]], "relaxed_in": "r²SCAN", "before_relaxation": {"source": "a calculated one from the Alexandria database", "space_group": "Cmcm", "cell": {"a": 3.624, "b": 12.522, "c": 9.553}, "sites": [["Y", "4c", 0, 0.0513, 0.25], ["Y", "8f", 0, 0.3745, 0.0497], ["Ga", "4c", 0, 0.7459, 0.25], ["N", "4a", 0, 0, 0]]}}, "notes_on_the_results": {"notes": ["The hull is built from a list of measured and predicted phases of these elements, in the same method. Most of those were relaxed by a learned potential and then loosely by DFT, which in a few left the potential's cell as it was. Unlike the crystal, the competing phases and elements weren't searched for opposed orders of spins that no one atom holds, which could lower some of them.", "The crystal lies 39 meV per atom above another structure of this formula, one from OQMD in space group Pm-3m. That structure has a formation energy of −1.125 eV per atom and 21.3 Å³ per atom, and is listed with 10 atoms in its primitive cell. On its own mesh of k-points, that structure's gap is zero in r²SCAN.", "Each spin is spread over several atoms or lies between them. The spin density's absolute value adds up to 0.89 μB per formula unit, and the moments within atomic spheres, without their signs, to 0.21. The state that counts as parallel spins has a net moment of 0.81 μB per formula unit. DFT often gives a metal weak moments that the real one lacks, so this one's may not be real.", "Another opposed order of its spins, which wasn't relaxed, may lie as low, and would have somewhat different moments and bands."]}, "run_times": {"relaxation_and_ground_state": ["The learned potential PET-MAD, first guess at the structure, which DFT may not use (10 atoms): 11 s on 4 vCPUs (AMD EPYC).", "r²SCAN single point, 23 runs: from 15 s (10 atoms, 288 k-points, light settings) to 11 min (20 atoms, 540 k-points, spin-polarised) on 4 vCPUs, summing to 52 min.", "r²SCAN single point, 3 runs (10 atoms, spin-polarised): from 15 s to 52 s (both of those: 288 k-points, light settings) on 16 vCPUs (AMD EPYC), summing to 97 s.", "r²SCAN relaxation, 5 runs: from 10 s (10 atoms, 160 k-points, 5 steps) to 1.9 min (20 atoms, 216 k-points, spin-polarised, 4 steps) on 16 vCPUs, summing to 3.1 min.", "r²SCAN single point with band energies (20 atoms, 216 k-points, bands at 117 k-points, spin-polarised): 2.6 min on 16 vCPUs (Intel Xeon).", "Together these used 5.4 vCPU-hours."]}}